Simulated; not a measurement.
{"formula": "C2H12F6N2Si", "space_group": "C2/c", "property": "band gap", "method": {"name": "HSE06, without phonons or spin–orbit coupling, but for the values that name the coupling", "program": "dft", "known_error": "In our tests on crystals of molecules or rare-gas atoms, HSE06's gap was 2 to 4.6 eV narrower than our G₀W₀'s and 3.8 narrower than one measured band gap, though 0.3 above one edge of absorption."}, "notes": ["HSE06's band edges were sought on its k-mesh, at points where the ground state's bands lie at or near their edges, and where its own levels pointed to a narrower gap. So a place that symmetry doesn't fix is usually taken from those bands, and is only rough.", "Coordinates of k are in the reciprocal axes of the conventional cell."], "values": {"band_gap_eV": 9.14, "gap_type": "indirect", "valence_top_at": "near k = (0, 0.8, 0)", "conduction_bottom_at": "Γ", "least_direct_gap_eV": 9.22, "least_direct_gap_at": "Γ", "band_gap_with_spin_orbit_eV": 9.14}, "structure": {"cell": {"a": 9.648, "b": 9.352, "c": 9.129, "beta": 100.68}, "sites": [["N", "8f", 0.2245, 0.0343, 0.085], ["H", "8f", 0.1161, 0.3845, 0.4294], ["H", "8f", 0.1424, 0.0887, 0.0199], ["H", "8f", 0.1428, 0.4845, 0.0724], ["H", "8f", 0.1822, 0.0282, 0.6575], ["H", "8f", 0.212, 0.3908, 0.854], ["H", "8f", 0.2329, 0.1261, 0.426], ["Si", "4e", 0, 0.7982, 0.25], ["C", "8f", 0.1946, 0.4458, 0.5042], ["F", "4e", 0, 0.6181, 0.25], ["F", "4e", 0, 0.9795, 0.25], ["F", "8f", 0.0049, 0.2001, 0.9366], ["F", "8f", 0.1797, 0.2004, 0.78]], "relaxed_in": "r²SCAN+rVV10", "starting_structure": "a calculated one from the Materials Project"}, "ground_state": {"method": "r²SCAN+rVV10", "program": "dft", "energy_above_hull_meV_per_atom": 51, "band_gap_eV": 7.66, "magnetic_order": "none"}, "notes_on_the_results": {"notes": ["Spin–orbit coupling doesn't change the gap in r²SCAN on this structure, and so is taken not to change HSE06's."]}, "run_times": {"this_property": ["HSE06 single point with band energies (46 atoms, 16 k-points, bands at 4 k-points): 36 s on 16 vCPUs (Intel Xeon).", "r²SCAN single point (46 atoms, 24 k-points): 12 s on 4 vCPUs (Intel Xeon).", "r²SCAN single point (46 atoms, 100 k-points): 6 s on 16 vCPUs (AMD EPYC).", "r²SCAN single point with band energies, 2 runs (46 atoms, 24 k-points): 5 s (bands at 14 k-points) and 17 s (bands at 79 k-points) on 16 vCPUs (Intel Xeon).", "r²SCAN+SOC single point with band energies (46 atoms, 24 k-points, with a search for the band edges over many further k-points): 38 s on 16 vCPUs (Intel Xeon).", "Together these used 28 vCPU-minutes.", "Of these, the runs added for a study of the band edges with spin–orbit coupling (methods run: r²SCAN, r²SCAN+SOC) used 18 vCPU-minutes.", "A calculation may also rest on runs that weren't added for it."]}}